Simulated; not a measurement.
{"formula": "LaAgAl6", "space_group": "P4/mmm", "property": "relaxed structure and formation energy", "method": {"name": "r²SCAN", "program": "dft", "known_error": "On alloys and other crystals with few anions or none in our tests, it missed measured formation enthalpies by 0.05 eV per atom and volumes by 1.5% on average. Its competing phases and elements may have used any of our builds. Put on one zero, their energies agreed within 0.13 meV per atom in nine of ten, but about one magnetic run in fifty ended in another state."}, "notes": ["A learned potential took the relaxation's first steps, and DFT finished it. No distortion of lower symmetry was looked for, except any that an order of spins or orbitals brings, so the crystal may be unstable against one.", "The hull is built from a list of measured and predicted phases of these elements, in the same method. Most of those were relaxed by a learned potential and then loosely by DFT, which in a few left the potential's cell as it was.", "In our tests the cohesive energies of 22 transition metals missed by 0.4 eV per atom on average, and a compound carries its elements' errors in proportion.", "The states at the Fermi level are averaged over about 0.1 eV.", "A label such as Al1 counts that element's sites, in the structure's order.", "The formation energy is relative to double hcp La, fcc Ag and fcc Al.", "Our list of phases has no other structure of this formula, so none was compared."], "structure": {"cell": {"a": 4.469, "c": 8.15}, "sites": [["La", "1a", 0, 0, 0], ["Ag", "1b", 0, 0, 0.5], ["Al", "2h", 0.5, 0.5, 0.1538], ["Al", "4i", 0, 0.5, 0.3283]], "relaxed_in": "r²SCAN", "before_relaxation": {"source": "a calculated one from the Alexandria database", "space_group": "P4/mmm", "cell": {"a": 4.479, "c": 8.197}, "sites": [["La", "1a", 0, 0, 0], ["Ag", "1b", 0, 0, 0.5], ["Al", "2h", 0.5, 0.5, 0.1535], ["Al", "4i", 0, 0.5, 0.3268]]}}, "values": {"formation_energy_eV_per_atom": -0.262, "energy_above_hull_meV_per_atom": 31, "cohesive_energy_eV_per_atom": 3.81, "band_gap_eV": 0.0, "states_at_fermi_level_per_eV_per_atom": 0.25, "unenhanced_sommerfeld_coefficient_mJ_per_K2_per_mol_of_atoms": 0.6, "density_g_per_cm3": 4.17, "volume_Å3_per_atom": 20.35, "magnetic_order": "none", "dimensions_of_bonding": 3, "is_polar": false, "nearest_neighbours_Å": {"Al–Al": 2.51, "Ag–Al": 2.64, "La–Al": 3.4}, "neighbours": {"La": "16 Al (8 at 3.40 and 8 at 3.49 Å)", "Ag": "8 Al at 2.64 Å [cube]", "Al1": "5 Al (1 at 2.51 and 4 at 2.65 Å) and 4 La at 3.40 Å", "Al2": "2 Ag at 2.64 Å, 7 Al (2 at 2.65, 1 at 2.80 and 4 at 3.16 Å) and 2 La at 3.49 Å"}, "lowest_mixture_of_other_formulas": [{"formula": "LaAgAl3", "space_group": "Cmcm", "share_of_atoms": 0.625, "formation_energy_eV_per_atom": -0.469, "structure_is_from": "Alexandria"}, {"formula": "Al", "share_of_atoms": 0.375}], "energy_above_that_mixture_meV_per_atom": 31}, "notes_on_the_results": {"notes": ["The relaxed crystal is itself among the listed phases, one from Alexandria.", "No moments survive from a start with parallel spins.", "Its electrons could fill whole bands, but these overlap the next by at least 0.97 eV."]}, "run_times": {"relaxation_and_ground_state": ["The learned potential PET-MAD, first guess at the structure, which DFT may not use (8 atoms): 14 s on 4 vCPUs (AMD EPYC).", "r²SCAN single point, 4 runs (8 atoms): from 6 s (192 k-points, light settings) to 9 s (512 k-points) on 4 vCPUs (AMD EPYC), summing to 31 s.", "r²SCAN relaxation (8 atoms, 216 k-points, 5 steps): 14 s on 4 vCPUs (AMD EPYC).", "r²SCAN single point with band energies (8 atoms, 294 k-points, bands at 148 k-points): 14 s on 4 vCPUs (AMD EPYC).", "Together these used 4.9 vCPU-minutes."]}}